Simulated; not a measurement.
{"formula": "Cs3AcNp2Te6", "space_group": "C2/m", "property": "Bader charges", "method": {"name": "r²SCAN+rVV10, with Bader's analysis of the density", "program": "our DFT code", "known_error": "In our tests on over 100 crystals, our DFT code's and VASP's mean charges of an element differed by 0.01 e in the median, and by about 0.3 e at most, in perchlorates, where our DFT code's match a calculation with all the electrons."}, "notes": ["A Bader charge is not an oxidation state: in a salt it's usually smaller, and in an alloy it also counts how the atoms share the space.", "Our own script averages the atoms' charges, and gives any maximum of the density on a bond between two like atoms of a non-metal or metalloid to those atoms.", "The values leave out spin–orbit coupling.", "The remaining notes are on the crystal's structure and ground state.", "A partly filled 5f shell has several states in r²SCAN, and a calculation can end in one that is up to 0.1 eV per atom above the lowest, with another gap and another ranking of the magnetic orders.", "The ground state's moments on neptunium are the spins alone, without the orbital moments that spin–orbit coupling brings. The real moments on neptunium, and their order, may be quite different, or they may vanish.", "Spin–orbit coupling, which is left out, splits the 5f bands of neptunium, and may change the band gap markedly.", "With moments on an open 5f shell, the gap in r²SCAN+rVV10 was typically one to two thirds of HSE06's in our tests, both without spin–orbit coupling, which may narrow them.", "r²SCAN+rVV10 can choose the wrong magnetic order, or give one to a crystal that really has none."], "caution": "The crystal's structure or ground state is in some doubt; see the notes after the results.", "values": {"mean_charges_e": {"Cs": 0.76, "Ac": 1.91, "Np": 1.7, "Te": -1.26}, "mean_basin_volumes_Å3": {"Cs": 41.1, "Ac": 27.7, "Np": 24.6, "Te": 51.6}}, "structure": {"cell": {"a": 8.148, "b": 14.143, "c": 9.285, "beta": 107.18}, "sites": [["Cs", "2a", 0, 0, 0], ["Cs", "4g", 0, 0.3374, 0], ["Ac", "2d", 0, 0.5, 0.5], ["Np", "4h", 0, 0.1673, 0.5], ["Te", "4i", 0.2193, 0, 0.6968], ["Te", "8j", 0.2394, 0.3274, 0.6992]], "relaxed_in": "r²SCAN+rVV10", "starting_structure": "a calculated one from the Alexandria database"}, "ground_state": {"method": "r²SCAN+rVV10", "program": "our DFT code", "energy_above_hull_meV_per_atom": null, "magnetic_order": "ferromagnetic", "kind_of_order_is_decided_in_this_method": false}, "notes_on_the_results": {"notes": ["The remaining notes are on the crystal's structure and ground state.", "The magnetic order is undecided, since the states that were compared may fill their orbitals differently."]}, "run_times": {"this_property": ["Our DFT code, r²SCAN+rVV10 single point with Bader charges (12 atoms, 96 k-points, spin-polarised): 24 min on 16 vCPUs (Intel Xeon)."]}}